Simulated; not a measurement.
{"formula": "LaIrCuGa2", "space_group": "P4/nmm", "property": "electric field gradients and quadrupole couplings", "method": {"name": "r²SCAN", "program": "dft", "known_error": "These runs use's own PAW data, which differ from the ground state's."}, "notes": ["The gradients are for atoms at rest. Vzz is the tensor's principal value of largest size. A coupling is the size of eQVzz/h, for the isotope's tabulated quadrupole moment Q (Stone, IAEA, INDC(NDS)-0833, 2021). A site's number counts its element's sites in the structure's order.", "Spin–orbit coupling is left out, which can move the gradients at and beside Ir. In our tests it moved some heavy elements' by next to nothing, and Bi's in Bi₂Se₃ by over half."], "caution": "Some of these results are doubtful; see the notes after them.", "values": {"sites": {"La": {"Vzz_1e21_V_per_m2": -4.38, "asymmetry": 0.0, "isotope": "139La", "quadrupole_coupling_size_MHz": 21.8, "highest_NQR_line_MHz": 4.68}, "Ir": {"Vzz_1e21_V_per_m2": 22.0, "asymmetry": 0.0, "Vzz_axis": "along c", "isotope": "191Ir", "quadrupole_coupling_size_MHz": 434, "highest_NQR_line_MHz": 217}, "Cu": {"Vzz_1e21_V_per_m2": -0.79, "asymmetry": 0.0, "isotope": "63Cu", "quadrupole_coupling_size_MHz": 4.22, "highest_NQR_line_MHz": 2.11}, "Ga1": {"Vzz_1e21_V_per_m2": -4.63, "asymmetry": 0.0, "isotope": "69Ga", "quadrupole_coupling_size_MHz": 19.1, "highest_NQR_line_MHz": 9.57}, "Ga2": {"Vzz_1e21_V_per_m2": -0.87, "asymmetry": 0.0, "isotope": "69Ga", "quadrupole_coupling_size_MHz": 3.6, "highest_NQR_line_MHz": 1.8}}}, "structure": {"origin_choice": 2, "cell": {"a": 4.288, "c": 10.083}, "sites": [["La", "2c", 0.25, 0.25, 0.2438], ["Ir", "2a", 0.75, 0.25, 0], ["Cu", "2c", 0.25, 0.25, 0.6269], ["Ga", "2b", 0.75, 0.25, 0.5], ["Ga", "2c", 0.25, 0.25, 0.8736]], "relaxed_in": "r²SCAN", "starting_structure": "a calculated one from the Open Quantum Materials Database"}, "ground_state": {"method": "r²SCAN", "program": "dft", "energy_above_hull_meV_per_atom": 13, "magnetic_order": "none"}, "notes_on_the_results": {"notes": ["By Löwdin's projections in the DFT code, Ir's d orbitals hold 8.07 electrons, and dxy + dx²−y² − (dxz + dyz)/2 − dz² is −0.16, with z along the axis of Vzz. These counts move charge from anions to cations, so they compare only between sites with like neighbours, and to about 0.03 electron. A positive imbalance makes Vzz more positive, but uneven p orbitals, which aren't counted, often outweigh it.", "The gradient at Ir is less sure than the known error says.", "At La, Cu, Ga1 and Ga2, a coarser mesh of k-points may change the gradient by up to a quarter, or by 0.04 × 10²¹ V/m² where it is small."]}, "run_times": {"this_property": ["r²SCAN single point with electric field gradients (10 atoms, 2,250 k-points): 2.0 min on 4 vCPUs (Intel Xeon).", "r²SCAN single point with electric field gradients on a coarser k-mesh as a check (10 atoms, 968 k-points): 22 s on 4 vCPUs (Intel Xeon).", "r²SCAN single point (10 atoms, 486 k-points): 35 s on 4 vCPUs (AMD EPYC).", "Together these used 12 vCPU-minutes."]}}